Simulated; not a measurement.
{"material": "amorphous Ta₅₈Ti₂₄Si₁₈ oxide", "family": "optical oxide films and glasses", "design": {"base": "Ta", "second": "Si", "second_percent": 18, "third": "Ti", "third_percent": 24, "fourth": null, "fourth_percent": 0}, "nominal_atomic_percent": {"O": 69.6, "Si": 5.47, "Ta": 17.63, "Ti": 7.29}, "method": "One cell of this glass, which learned potentials quenched from the melt and DFT then relaxed. One cell's values scatter about the glass's. Springs kept the hot anions from pairing. So fast a quench leaves more disorder than a real glass has, and the composition may really crystallise or unmix. VASP then calculated the cells in r²SCAN+rVV10 at one k-point, without spin. A cell counts as relaxed if no force is over 0.15 eV/Å. A learned potential proposes how the ions follow a strain or a field, and directions in which it slides are pinned. That can leave one cell's modulus a fifth too high. The moduli are Voigt's averages, an upper bound. Neighbours are counted within 1.32 times the cation's usual distance to its three nearest anions, and their means are over the cations. The mean bond length averages each kind of bond's median. The formation energy is from the elements' crystals and molecules, whose runs had their own cutoff and k-meshes, with no correction. The electrons' responses are plain r²SCAN's. The spectrum is of independent electrons on a finer mesh, with the empty bands raised by HSE06's shift. Tauc's line is fitted where α is 30,000 to 200,000 per cm, and no gap is given where it ends well below the cells' lowest transitions. The index is at 633 nm, from ε∞ in a finite field, with that spectrum's dispersion.", "check_against_measurements": {"summary": "Against measurements on dense films and bulk glasses of oxides and oxynitrides, this method's mean error, and its root-mean-square error in a change, were: density 1% low and 5% (45 cases); Young's modulus 18% low and 21% (29 cases); index 1% high and 3% (34 cases); dielectric constant κ 3% low and 37% (76 cases); Tauc gap 13% low and 23% (31 cases, and 1 with no value). Over amorphous materials of all sorts, they were 1% high and 2% for 50 bond lengths, and 1% high and 13% for 53 coordination numbers. No formation energy or thermal conductivity was compared.", "properties": {"density": {"bar": "met", "least_change_taken_as_resolved": "12%"}, "Young's modulus": {"bar": "missed, with an error in a change of 21% (23% among films), against a bar of 11% and 64% for predicting no change", "least_change_taken_as_resolved": "26%"}, "refractive index": {"bar": "missed, with an error in a change of 4.1% among films, against a bar of 3.5% and 19% for predicting no change", "least_change_taken_as_resolved": "7%"}, "dielectric constant κ": {"bar": "missed, with an error in a change of 37% (45% among films), against a bar of 15% and 90% for predicting no change", "least_change_taken_as_resolved": "57%"}, "Tauc gap": {"bar": "missed, with an error in a change of 23%, against a bar of 9% and 39% for predicting no change", "least_change_taken_as_resolved": "26%"}, "mean bond length": {"bar": "missed, with an error in a change of 2.7% among films, against a bar of 2% and 22% for predicting no change", "least_change_taken_as_resolved": "4%"}, "mean coordination number": {"bar": "missed, with an error in a change of 13% (15% among films), against a bar of 10% and 69% for predicting no change", "least_change_taken_as_resolved": "17%"}}}, "atoms_in_the_cell": {"O": 71, "Si": 6, "Ta": 18, "Ti": 7}, "density_g_per_cm3": 5.849, "youngs_modulus_gpa": 78.819, "mean_coordination": 5.226, "mean_bond_length_angstrom": 1.892, "formation_energy_ev_per_atom": -3.051, "bulk_modulus_gpa": 69.512, "shear_modulus_gpa": 30.06, "failures": [], "structure_from_the_learned_potential": {"cubic_cell_side_angstrom": 11.18, "positions_angstrom": {"O": [[10.28, 1.542, 6.953], [6.177, 3.855, 8.248], [10.13, 8.774, 3.75], [5.004, 3.371, 3.758], [4.512, 5.101, 6.126], [2.183, 0.836, 7.783], [0.793, 4.559, 1.581], [6.52, 4.967, 2.131], [0.208, 7.908, 0.95], [8.622, 0.0, 1.736], [6.79, 2.354, 2.077], [4.698, 8.938, 6.224], [9.119, 3.826, 6.387], [3.575, 0.18, 10.015], [8.391, 7.926, 9.395], [8.898, 2.716, 9.202], [2.957, 7.31, 5.334], [1.71, 9.323, 3.753], [10.077, 8.49, 7.571], [4.51, 1.925, 0.847], [7.018, 4.574, 5.068], [3.612, 2.846, 9.328], [7.523, 10.056, 10.733], [7.384, 1.628, 4.878], [7.063, 10.007, 3.418], [5.395, 10.305, 1.127], [3.79, 4.383, 1.097], [10.206, 9.612, 10.411], [2.045, 6.112, 0.116], [10.266, 0.94, 3.983], [4.296, 8.074, 10.845], [6.882, 6.296, 11.029], [9.044, 10.994, 5.856], [0.12, 10.357, 5.846], [8.842, 3.744, 3.545], [3.441, 7.399, 8.01], [9.341, 5.93, 1.084], [4.535, 9.252, 3.604], [0.877, 3.133, 8.099], [2.126, 5.27, 8.997], [10.747, 6.726, 9.797], [5.963, 7.194, 5.101], [10.775, 4.217, 10.663], [7.374, 1.349, 7.447], [1.87, 4.926, 6.312], [6.389, 10.679, 6.005], [8.576, 8.377, 0.944], [8.315, 6.499, 3.481], [8.073, 8.694, 5.537], [8.966, 6.474, 6.41], [10.769, 5.191, 4.678], [8.266, 5.412, 8.833], [6.34, 8.02, 1.901], [1.049, 0.228, 10.358], [1.745, 2.833, 10.926], [4.432, 5.515, 9.925], [10.864, 5.21, 7.784], [6.443, 3.698, 10.703], [1.172, 6.807, 3.034], [10.817, 2.082, 1.267], [1.729, 8.541, 9.878], [1.008, 1.49, 5.428], [0.156, 10.37, 1.74], [2.552, 4.812, 3.795], [0.282, 7.611, 5.612], [5.974, 6.716, 7.983], [3.366, 2.359, 5.933], [3.679, 7.01, 2.128], [2.571, 9.444, 1.096], [6.252, 1.114, 10.022], [3.052, 10.962, 5.578]], "Si": [[8.718, 8.986, 10.541], [1.245, 4.687, 7.79], [7.597, 0.541, 6.051], [10.71, 0.694, 5.569], [2.35, 1.095, 6.195], [0.403, 3.303, 0.566]], "Ta": [[7.266, 9.81, 1.532], [6.367, 9.099, 4.926], [9.507, 6.775, 8.283], [7.057, 2.396, 8.95], [1.142, 6.176, 4.866], [3.049, 7.171, 9.795], [9.977, 8.994, 5.76], [3.185, 9.226, 4.867], [0.816, 9.714, 11.085], [4.732, 6.984, 6.541], [3.731, 3.914, 4.972], [10.075, 3.186, 7.77], [7.57, 6.545, 1.682], [6.416, 5.51, 9.386], [7.142, 3.136, 3.835], [5.61, 3.507, 1.179], [8.809, 5.303, 4.913], [11.017, 6.018, 0.309]], "Ti": [[4.938, 0.489, 11.086], [4.131, 8.685, 1.439], [3.106, 4.17, 10.318], [2.576, 5.647, 1.948], [0.369, 8.626, 2.727], [2.288, 1.367, 9.481], [10.233, 0.635, 2.229]]}}, "structure_relaxed_by_dft": {"cubic_cell_side_angstrom": 11.161, "positions_angstrom": {"O": [[10.228, 1.586, 6.931], [6.187, 3.837, 8.243], [10.066, 8.785, 3.747], [4.976, 3.384, 3.715], [4.536, 5.06, 6.125], [2.171, 0.804, 7.756], [0.809, 4.553, 1.547], [6.554, 4.919, 2.145], [0.223, 7.93, 0.933], [8.626, 0.015, 1.707], [6.753, 2.298, 2.085], [4.672, 8.908, 6.195], [9.047, 3.853, 6.447], [3.547, 0.192, 9.977], [8.385, 7.917, 9.358], [8.86, 2.659, 9.246], [2.958, 7.259, 5.295], [1.716, 9.276, 3.697], [10.109, 8.48, 7.568], [4.447, 1.922, 0.856], [6.988, 4.586, 5.038], [3.618, 2.841, 9.274], [7.504, 10.039, 10.709], [7.362, 1.654, 4.916], [7.091, 10.004, 3.416], [5.388, 10.294, 1.158], [3.789, 4.404, 1.096], [10.197, 9.61, 10.383], [2.061, 6.149, 0.123], [10.224, 0.949, 3.982], [4.317, 8.092, 10.837], [6.883, 6.258, 11.018], [9.008, 10.966, 5.873], [0.116, 10.362, 5.835], [8.844, 3.71, 3.562], [3.45, 7.382, 7.993], [9.354, 5.938, 1.089], [4.52, 9.245, 3.57], [0.875, 3.105, 8.118], [2.126, 5.263, 8.986], [10.768, 6.722, 9.773], [5.94, 7.171, 5.067], [10.757, 4.218, 10.613], [7.324, 1.285, 7.48], [1.89, 4.875, 6.291], [6.32, 10.67, 5.954], [8.573, 8.36, 0.93], [8.322, 6.487, 3.483], [8.039, 8.687, 5.571], [8.969, 6.483, 6.392], [10.753, 5.142, 4.69], [8.293, 5.381, 8.841], [6.346, 8.005, 1.914], [1.018, 0.277, 10.34], [1.765, 2.84, 10.889], [4.434, 5.531, 9.898], [10.866, 5.204, 7.747], [6.389, 3.68, 10.695], [1.125, 6.765, 3.002], [10.814, 2.076, 1.248], [1.752, 8.567, 9.861], [1.004, 1.519, 5.416], [0.164, 10.354, 1.752], [2.551, 4.811, 3.778], [0.285, 7.596, 5.573], [5.984, 6.684, 7.955], [3.387, 2.33, 5.928], [3.664, 7.027, 2.153], [2.6, 9.496, 1.063], [6.221, 1.082, 10.075], [3.024, 10.94, 5.518]], "Si": [[8.71, 8.981, 10.505], [1.256, 4.652, 7.777], [7.551, 0.527, 6.057], [10.683, 0.724, 5.569], [2.346, 1.086, 6.175], [0.407, 3.299, 0.534]], "Ta": [[7.268, 9.791, 1.524], [6.351, 9.079, 4.893], [9.515, 6.763, 8.269], [7.027, 2.348, 8.977], [1.138, 6.139, 4.852], [3.068, 7.189, 9.794], [9.944, 8.995, 5.762], [3.174, 9.19, 4.849], [0.822, 9.727, 11.065], [4.722, 6.951, 6.523], [3.715, 3.898, 4.974], [10.029, 3.208, 7.813], [7.578, 6.522, 1.675], [6.416, 5.474, 9.358], [7.125, 3.127, 3.818], [5.574, 3.483, 1.21], [8.785, 5.29, 4.915], [11.038, 6.027, 0.312]], "Ti": [[4.877, 0.472, 11.096], [4.136, 8.708, 1.461], [3.134, 4.167, 10.265], [2.588, 5.649, 1.959], [0.333, 8.589, 2.741], [2.262, 1.371, 9.448], [10.225, 0.634, 2.224]]}}, "run_times": ["melt and quench on the learned potential PET-MAD-S 1.6 (with VASP's single points, to correct its pressure), 6 runs (102 atoms): 8,536 to 13,306 s each on 4 vCPUs (AMD EPYC).", "r²SCAN+rVV10 relaxation in VASP, 6 runs (102 atoms): 711 to 3,764 s each on 16 vCPUs (AMD EPYC, Intel Xeon).", "r²SCAN response to a field in VASP, 4 runs (102 atoms): 1,377 to 5,013 s each on 16 vCPUs (AMD EPYC, Intel Xeon).", "r²SCAN response to a field in VASP (again, by damped steps, as the Born charges had missed their sum rule), 2 runs (102 atoms): 2,570 to 6,568 s each on 16 vCPUs (AMD EPYC, Intel Xeon).", "r²SCAN+rVV10 force constants in VASP, 4 runs (102 atoms): 1,133 to 1,552 s each on 16 vCPUs (AMD EPYC).", "r²SCAN+rVV10 elastic constants in VASP, 5 runs (102 atoms): 1,120 to 2,089 s each on 16 vCPUs (AMD EPYC, Intel Xeon).", "HSE06 levels in VASP, 4 runs (102 atoms): 222 to 455 s each on 16 vCPUs (AMD EPYC, Intel Xeon).", "r²SCAN optical spectrum in VASP, 4 runs (102 atoms): 558 to 1,850 s each on 16 vCPUs (AMD EPYC, Intel Xeon).", "r²SCAN+rVV10 elastic constants in VASP, with no result: 1,523 s on 16 vCPUs (AMD EPYC)."]}